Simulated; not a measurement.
{"material": "amorphous Zr₇₀Ti₃₀ oxide", "nominal_atomic_percent": {"O": 66.67, "Ti": 10.0, "Zr": 23.33}, "how_its_cells_were_made": "The learned potential PET-MAD-S 1.6 cooled 6 melts of about 100 atoms (starting temperature 3600 to 3900 K) at 79 to 240 K/ps, with its pressure corrected to DFT's, to 45% of their starting temperature, and then to 300 K in a few ps. VASP, in r²SCAN+rVV10 without spin, then relaxed each glass's atoms and volume at 0 K. Springs kept the hot anions from pairing. So fast a quench leaves more disorder than a real glass has, and the composition may really crystallise or unmix.", "cell": "Number 6 of 6. One cell's values scatter about the glass's.", "atoms_in_the_cell": {"O": 68, "Ti": 10, "Zr": 24}, "structure": {"method": "A learned potential's quench, last relaxed in r²SCAN+rVV10 by our DFT code.", "cubic_cell_side_angstrom": 10.702, "positions_angstrom": {"O": [[3.79, 6.35, 1.48], [3.28, 8.02, 3.17], [0.67, 10.2, 5.6], [8.92, 6.9, 2.83], [3.6, 0.28, 7.26], [2.77, 2.45, 0.74], [5.76, 6.07, 7.36], [8.74, 8.96, 1.22], [2.6, 2.67, 5.1], [5.77, 7.89, 5.47], [1.24, 1.64, 6.78], [4.4, 5.21, 9.48], [5.81, 10.15, 4.1], [0.08, 8.67, 3.54], [6.76, 1.06, 1.96], [1.04, 8.97, 1.17], [10.36, 1.05, 0.9], [10.67, 3.88, 9.81], [5.37, 2.81, 0.59], [1.75, 0.36, 9.48], [9.44, 3.2, 6.69], [2.52, 3.02, 8.93], [6.42, 3.5, 3.71], [10.62, 1.89, 4.61], [4.24, 5.7, 4.61], [0.9, 6.61, 8.59], [5.12, 1.68, 5.5], [1.74, 9.04, 7.84], [7.69, 1.56, 8.18], [6.88, 3.62, 6.46], [3.35, 4.23, 2.79], [8.49, 8.56, 4.86], [7.91, 5.84, 4.91], [9.18, 0.37, 2.98], [9.76, 6.87, 0.13], [1.38, 4.36, 7.02], [6.88, 3.83, 9.2], [10.27, 4.64, 4.74], [3.91, 8.23, 10.2], [7.7, 1.48, 5.02], [8.08, 2.26, 0.08], [9.18, 10.64, 6.78], [2.05, 5.05, 0.12], [6.16, 5.12, 1.37], [1.48, 6.61, 4.99], [10.26, 1.58, 8.88], [3.12, 6.46, 7.5], [3.07, 10.5, 4.55], [3.28, 8.18, 5.85], [4.8, 8.77, 7.88], [10.34, 7.42, 6.56], [7.26, 10.54, 10.06], [0.47, 3.29, 1.71], [3.63, 9.96, 1.63], [6.27, 7.59, 0.14], [6.33, 7.57, 2.69], [5.23, 2.29, 8.05], [9.78, 9.29, 8.85], [6.42, 10.46, 6.84], [8.66, 4.77, 1.03], [4.2, 4.05, 6.6], [8.83, 3.02, 2.99], [7.52, 7.91, 8.47], [0.71, 6.3, 2.38], [1.38, 0.8, 2.99], [4.53, 1.84, 3.13], [4.63, 0.48, 10.08], [8.93, 5.32, 8.4]], "Ti": [[10.41, 1.93, 2.69], [1.61, 7.49, 6.86], [6.19, 1.11, 3.77], [7.16, 7.45, 4.35], [10.28, 8.09, 1.67], [6.67, 1.58, 6.6], [5.77, 4.25, 7.78], [1.72, 0.99, 4.9], [0.39, 3.39, 5.96], [4.41, 6.71, 6.1]], "Zr": [[0.04, 5.05, 0.83], [4.64, 8.12, 1.47], [2.61, 6.12, 3.26], [10.16, 6.75, 4.57], [4.02, 4.47, 0.73], [8.94, 3.31, 8.77], [0.97, 2.1, 10.34], [9.6, 7.1, 8.59], [2.26, 5.09, 8.78], [5.44, 7.29, 9.02], [8.48, 0.25, 1.01], [8.28, 3.77, 4.87], [7.66, 6.6, 1.25], [4.42, 3.55, 4.43], [0.33, 10.66, 7.82], [1.96, 9.52, 2.91], [7.91, 9.88, 8.26], [6.28, 1.72, 9.73], [4.1, 1.2, 1.29], [3.36, 9.86, 9.05], [9.51, 10.32, 4.83], [4.62, 9.8, 5.85], [3.23, 2.32, 7.22], [7.24, 3.41, 1.64]]}}, "density": {"method": "The volume that VASP's r²SCAN+rVV10 gave after the learned potential's quench.", "known_error": "It was 4% from the measured density (root mean square) in 45 oxide glasses and dense films.", "g_per_cm3": 5.09}, "thermal_conductivity": {"method": "Calculated by the harmonic theory of Allen and Feldman, in r²SCAN+rVV10 without spin, by our plane-wave PAW DFT code. That relaxed the cell's atoms again at its volume, to 0.003 eV/Å, and found its force constants by perturbation theory, at 500 eV and Γ. They were interpolated to 4×4×4 wavevectors, with the long-ranged forces of the Born charges. A mode's diffusivity sums its couplings to the others by the heat flux, and we gave that sum's delta function a Gaussian's standard deviation of 1.1 meV, which is four spacings of the lower half of the modes. The modes have Bose–Einstein statistics, and the structure is frozen at every temperature. Anharmonicity, the long free paths of sound waves, any electrons' heat and a film's interfaces are left out.", "known_error": "It usually reads low, and it failed its check on films. For about 55 bulk oxide glasses at room temperature, it gave a median 0.8 of the measured value, and 0.65 to 1.1 for eight in ten. About a quarter of those were measured as diffusivities, which we multiplied by our own heat capacities. For 19 oxide and nitride films the median was 0.8 too, but that range was 0.5 to 1.6, and it predicted the changes between one laboratory's films no better than assuming none. In–Zn and In–Ga–Zn oxides read 0.45 to 0.75, and no oxide of Hf or Zr could be checked. Other temperatures are nearly unchecked, and the cold values can be much lower still, as Si₃N₄'s was at 100 K.", "at_300_k_w_per_m_k": 1.06, "along_x_y_and_z_at_300_k_w_per_m_k": [1.08, 1.06, 1.03], "by_temperature_w_per_m_k": {"100 K": 0.474, "150 K": 0.696, "200 K": 0.858, "250 K": 0.974, "300 K": 1.06, "400 K": 1.16, "500 K": 1.22, "600 K": 1.25}}, "dielectric_response": {"method": "Perturbation theory in r²SCAN+rVV10 by our DFT code, on a shifted 2×2×2 mesh, with the ions' part from the harmonic modes at Γ. One soft mode can dominate that part in a cell.", "known_error": "These weren't themselves checked against measurements. In 356 oxide cells both constants were a median 2% above those of a method in VASP, whose static constant erred by about 25% against measured oxides. That one was 1.6 to 1.8 times too high for five of nine films with much La or Zr, and only 0.4 to 0.6 of the four highest measured constants, those of Nb₂O₅, SrTa₂O₆, LaLuO₃ and a bismuth borate.", "electronic_dielectric_constant": 4.95, "static_dielectric_constant": 25.6, "mean_born_charges_e": {"O": -2.61, "Ti": 4.8, "Zr": 5.38}}, "notes_on_the_results": {"remarks": ["1 of the 6 melts showed Bragg peaks at first, and ended amorphous only when cooled again, faster."]}, "run_times": ["r²SCAN+rVV10 relaxation, perturbation theory with a field and Allen–Feldman sums in our DFT code (102 atoms): 534 s on 16 vCPUs (AMD EPYC)."]}